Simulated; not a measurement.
{"reaction": "[TaO(OH)₃(H₂O)₂] + H₂O₂ ⇌ [Ta(O₂)(OH)₃(H₂O)₂] + H₂O", "what": "Exchange of hydroxide, oxide or water for H₂O₂, to give Ta(V) with 1 × peroxide, at a net charge of 0", "ligand": {"name": "peroxide", "as_a_neutral_molecule": "H₂O₂", "SMILES_without_its_movable_protons,_and_with_its_donors_numbered": "[O-:1][O-:2]"}, "about": "An equilibrium in water at 25 °C and infinite dilution, of the sort that decides what wet etches, cleans and polishes dissolve and keep in solution. A complex here has one central atom, and is given in its lowest form found, with whatever number of bound waters that has. Ions and ligands are crossed to fill series, so many of these species would really precipitate, polymerise or react further, or form too slowly to be seen, and none of that is considered.", "series": ["Exchange of hydroxide, oxide or water for H₂O₂, to give M(V) with 1 × peroxide, at a net charge of 0", "Exchange of hydroxide, oxide or water for L, with a charge of 0, to give Ta(V) with 1 × L, at a net charge of 0", "Exchange of hydroxide, oxide or water for H₂O₂, to give Ta(V) with n × peroxide, at a net charge of 0", "Exchange of hydroxide, oxide or water for H₂O₂, to give Ta(V) with 1 × peroxide, at a net charge of q"], "method": {"solvent": "There are two models of the water, both inside a continuum. The fuller one gives each solute 12 explicit outer waters, beyond any that are bound to its centre. The other has no outer waters. The continuum has no hydrogen bonds, and hydrates small or highly charged ions too weakly, so without outer waters a reaction that neutralises charge is often too favourable by many powers of ten.", "structures": "The learned potential OrbMol-v2, with a cheap continuum and corrections from DFT, searched the number of bound waters, the donors, the protons' places, the shape and the conformation. The lowest forms were then relaxed in B3LYP-D4 by PySCF, in C-PCM water with SMD's radii, with def2-SVP on H to F, def2-TZVP on heavier atoms (less the main groups' f functions), and diffuse functions on N, chalcogens and halogens. They were ranked by their free energy in ωB97M-V, the main method, less 8 kJ/mol for each bound water, which is our estimate of its gain from outer waters. The lowest was given outer waters, as were any close second and any likely form with one or two more bound waters, which may last only among outer ones. The lowest of those was then taken, by that method and the potential's vibrations, or by DFT's own where those were in doubt. It's used in every method. The model with no outer waters uses the form from which that cluster was begun, which needn't be its own lowest. Except under its clusters, a species is described below as it is with no outer waters.", "outer_waters": "The learned potential searched about 250 arrangements of the outer waters on that form, and B3LYP-D4 relaxed the whole of the likeliest cluster in which the solute keeps its protons and ligands. Its vibrations are from one-sided differences of DFT's forces, less the potential's estimate of their anharmonic error. A solute X has the chemical potential of X(H₂O)₁₂, less that of (H₂O)₁₂ at a twelfth of the liquid's concentration. One minimum so stands for the liquid's many arrangements. Bound waters may come off as it relaxes, which leaves more than 12 outer ones, and those further ones are subtracted at water's own chemical potential. The solute's conformation isn't searched again among the waters, so it may keep an inner hydrogen bond that they would really open. A free ligand, or an ion with only water's ligands, usually has the mean of two or three independent searches. Any CCSD(T) value with outer waters is ωB97M-V's, plus what CCSD(T) changes in the reaction without them, in which each proton is for this counted as H₃O⁺ less H₂O. There is none if a species has another form among the waters.", "free_energies": "All methods share the terms for nuclear motion: a rigid rotor with B3LYP-D4's unscaled harmonic vibrations, from differences of its forces, with Grimme's free-rotor entropy for modes under about 100 cm⁻¹. Small imaginary wavenumbers, which waters' nearly free turns often give, count as real. The terms include the spin's multiplicity and the symmetry number, which for a complex and its clusters is that of its donors on the nearest ideal polyhedron, halved if it's chiral and its ligand isn't. A linear complex has the whole molecule's, if that is larger. Other forms, conformers and orbital degeneracy aren't counted. Solutes are at 1 mol/L, and water is the pure liquid.", "stand_ins": "So it searched again, with a closed-shell element standing in for the centre, for the outer waters of [TaO(OH)₃(H₂O)₂], and for the outer waters of [Ta(O₂)(OH)₃(H₂O)₂]. DFT relaxed both results with the real element, and the second was taken if it was clearly lower or a new form.", "energies": "Final energies are single points by PySCF, in the def2-TZVPD basis with density fitting, in SMD's continuum of water at 25 °C, with SMD18's radii for Br and I and at least 2 Å for each metal. Elements past Kr have def2's scalar-relativistic core potentials, and there is no other relativity, no spin–orbit coupling and no counterpoise correction. The second continuum is C-PCM, with 1.2 times the van der Waals radii (1.32 Å for H, and at least 2.4 Å for metals) and no surface tensions. The values in a vacuum are on the same structures. There most ions with two or more negative charges don't bind their last electrons, which only the basis holds in. CCSD(T) is a composite estimate of its basis limit in a vacuum, with ωB97M-V's solvation energy added: Hartree–Fock in quadruple zeta, MP2's correlation extrapolated from triple and quadruple zeta (both by PySCF), and Psi4's DLPNO-CCSD(T) less its local MP2 in triple zeta, with its normal cut-offs, but for a tight one on pairs and looser ones on triples. The bases are jun-cc-pV(n+d)Z for H, B to F and Al to Cl, cc-pwCVnZ for the d block, and aug-cc-pwCVnZ less its highest diffuse shell for the heavier p block, with core potentials from Cu on. The d block's outer cores and the heavier p block's d shells are correlated, and other cores are frozen. On 14 small reactions of ours, the local approximation was 0.014 eV (0.6% of their mean size) from canonical CCSD(T) on average, and at most 0.04 eV (3%), and bound every complex a little too weakly. The local approximation can err more for a metal's oxo ions than for other species. On seven such reactions it was within 0.04 eV of canonical CCSD(T) for four, and off by 1.0, 2.2 and 2.3 powers of ten for the rest, the last being for HMnO₄'s pKa with no outer waters, which it puts at −2.0 against the canonical −4.3 (about 50% off).", "water": "With outer waters, a water molecule's chemical potential is the step from (H₂O)₁₂ to (H₂O)₁₃, by the means of about 16 searches of each. Without them, it's that of one molecule in the continuum, at 55.34 mol/L.", "properties": "Charges, spins and Wiberg's bond orders are of ωB97M-V's orbitals in SMD, in intrinsic atomic orbitals that are built on the free atoms' Hartree–Fock orbitals. The frontier levels are that calculation's too, where the lowest empty one is often a diffuse state, and the dipole is about the centre of mass.", "tests": "Of 464 species that were searched again with twice the starts, 13 came out over 14 kJ/mol lower with outer waters, which is 2.5 powers of ten in a constant, and 13 as much higher. The largest fall was 25 kJ/mol. Of 925 searches of outer waters on ions that had several, 1 ended over 25 kJ/mol above their middle one, or the lower of two. Such a stray is left out, but wouldn't be noticed in a complex with a ligand, which nearly always has only one. In 189 reactions with no outer waters, ωB97M-V/def2-QZVPPD was 2.9 kJ/mol from the main method on average (4.2% of their free energies' mean size). In 189 reactions with no outer waters, ωB97M-V by Psi4 was 0.9 kJ/mol from the main method on average (1.3% of their free energies' mean size).", "runs": "The runs below include those on rival forms, whose warnings needn't apply to the forms that are used."}, "results": [{"model": "with 12 outer waters", "equation": "[TaO(OH)₃(H₂O)₂] + H₂O₂ ⇌ [Ta(O₂)(OH)₃(H₂O)₂] + H₂O", "known_error": "We found too few measured constants of this sort to check it. As a rough guide, this is the check of our binding constants. Against 553 binding constants that were measured, or follow from measured constants, ωB97M-V's values with 12 outer waters were 2.5 powers of ten off on average (50% of their mean size), with a mean error of +1.8.", "scatter": "Independent searches of one solute's outer waters scatter by about 6 kJ/mol, which here is a standard deviation of about 1.4 in the value.", "log₁₀ K of exchange": {"ωB97M-V": 3.2, "PBE0-D3(BJ)": 3.5, "r²SCAN-D4": 4.6, "CCSD(T)": 2.6}, "agreement": "The 4 methods agree in sign, and span 2.0, or 62% of ωB97M-V's value. They share the structures and the model of the water, whose errors aren't in that spread."}, {"model": "with no outer waters", "equation": "[TaO(OH)₃(H₂O)₂] + H₂O₂ ⇌ [Ta(O₂)(OH)₃(H₂O)₂] + H₂O", "known_error": "We found too few measured constants of this sort to check it. As a rough guide, this is the check of our binding constants. Against 553 binding constants that were measured, or follow from measured constants, ωB97M-V's values with no outer waters were 9.3 powers of ten off on average (185% of their mean size), with a mean error of +9.3.", "log₁₀ K of exchange": {"ωB97M-V": 6.3, "PBE0-D3(BJ)": 6.2, "r²SCAN-D4": 8.1, "LC-ωPBE-D3(BJ)": 6.0, "CCSD(T)": 5.7}, "agreement": "The 5 methods agree in sign, and span 2.4, or 38% of ωB97M-V's value. They share the structures and the model of the water, whose errors aren't in that spread.", "in_another_continuum": {"ωB97M-V in C-PCM": 6.6}}], "free_energy's_parts_kJ_per_mol": {"ωB97M-V energy in a vacuum": -42.3, "ωB97M-V SMD solvation": -8.9, "B3LYP-D4 nuclear motion, with spin and symmetry": 15.4, "total with no outer waters": -35.8, "ωB97M-V change to the model with outer waters": 17.8, "total with 12 outer waters": -18.0}, "species": [{"species": "[TaO(OH)₃(H₂O)₂]", "spin": "singlet", "coordination_number": 6, "shape": "distorted octahedral", "opposite_each_other": ["H₂O and O", "H₂O and OH", "OH and OH"], "bonds_to_the_centre": [{"donor": "O", "B3LYP-D4_lengths_Å": [1.771], "ωB97M-V_bond_orders": [1.7]}, {"donor": "OH", "B3LYP-D4_lengths_Å": [1.96, 1.98, 1.981], "ωB97M-V_bond_orders": [0.83, 0.78, 0.77]}, {"donor": "H₂O", "B3LYP-D4_lengths_Å": [2.268, 2.445], "ωB97M-V_bond_orders": [0.3, 0.19]}], "ωB97M-V_charges_e": {"Ta": 1.89, "OH, on average": -0.46, "H₂O, on average": 0.16, "O": -0.81}, "most_positive_proton": {"on": "O", "ωB97M-V_charge_e": 0.441, "B3LYP-D4_bond_length_Å": 0.971}, "ωB97M-V_levels_eV": {"highest filled": -10.552, "lowest empty": 0.612}, "ωB97M-V_dipole_D": 18.75, "ωB97M-V_SMD_solvation_energy_kJ_per_mol": -246.6, "CCSD_T1_diagnostic": 0.0189, "B3LYP-D4_zero_point_energy_kJ_per_mol": 237.2, "symmetry_number": 1, "searched": {"relaxations by the learned potential": 264, "constitutions ranked by DFT": 14, "forms that DFT began to relax": 7}, "other_forms": [{"form": "[Ta(OH)₅(H₂O)]", "spin": "singlet", "shape": "octahedral", "donors": {"OH": 5, "H₂O": 1}, "free_energy_above_it_with_no_outer_waters_kJ_per_mol": {"ωB97M-V": -6.3, "PBE0-D3(BJ)": -4.6, "r²SCAN-D4": -7.1, "LC-ωPBE-D3(BJ)": -8.1}}, {"form": "[Ta(OH)₅]", "spin": "singlet", "shape": "trigonal bipyramidal", "donors": {"OH": 5}, "free_energy_above_it_with_no_outer_waters_kJ_per_mol": {"ωB97M-V": 4.1, "PBE0-D3(BJ)": -0.4, "r²SCAN-D4": 3.8, "LC-ωPBE-D3(BJ)": -0.5}}], "forms_compared_with_outer_waters": {"about": "Each is from its own search, and as DFT left it. Their free energies are by ωB97M-V and the learned potential's vibrations, and are unsure by about 10 kJ/mol. ", "forms": [{"form": "[TaO(OH)₃(H₂O)₂]", "spin": "singlet", "shape": "octahedral", "donors": {"OH": 3, "H₂O": 2, "O": 1}, "free_energy_kJ_per_mol": 0}, {"form": "[Ta(OH)₅(H₂O)]", "spin": "singlet", "shape": "octahedral", "donors": {"OH": 5, "H₂O": 1}, "free_energy_kJ_per_mol": 1}]}, "its_clusters_with_outer_waters": [{"hydrogen_bonds_given_to_the_outer_waters": 6, "hydrogen_bonds_taken_from_them": 4, "ωB97M-V_charge_on_them_e": 0.1, "B3LYP-D4_bonds_to_the_centre_Å": {"O": [1.796], "OH": [1.96, 1.962, 2.007], "H₂O": [2.196, 2.381]}, "ωB97M-V_chemical_potential_less_that_with_no_outer_waters_kJ_per_mol": -24.8}, {"hydrogen_bonds_given_to_the_outer_waters": 7, "hydrogen_bonds_taken_from_them": 6, "ωB97M-V_charge_on_them_e": 0.1, "B3LYP-D4_bonds_to_the_centre_Å": {"O": [1.787], "OH": [1.928, 1.988, 2.009], "H₂O": [2.242, 2.423]}, "ωB97M-V_chemical_potential_less_that_with_no_outer_waters_kJ_per_mol": -14.5}]}, {"species": "H₂O₂", "spin": "singlet", "the_ligands'_movable_protons_are_on": {"O": 2}, "most_positive_proton": {"on": "O", "ωB97M-V_charge_e": 0.427, "B3LYP-D4_bond_length_Å": 0.975}, "ωB97M-V_most_negative_donor's_charge_e": -0.43, "ωB97M-V_levels_eV": {"highest filled": -11.226, "lowest empty": 1.436}, "ωB97M-V_dipole_D": 2.77, "ωB97M-V_SMD_solvation_energy_kJ_per_mol": -37.8, "CCSD_T1_diagnostic": 0.012, "B3LYP-D4_zero_point_energy_kJ_per_mol": 68.7, "symmetry_number": 2, "searched": {"relaxations by the learned potential": 88, "constitutions ranked by DFT": 1, "forms that DFT began to relax": 1}, "its_clusters_with_outer_waters": [{"hydrogen_bonds_given_to_the_outer_waters": 2, "hydrogen_bonds_taken_from_them": 3, "ωB97M-V_charge_on_them_e": 0.06, "ωB97M-V_chemical_potential_less_that_with_no_outer_waters_kJ_per_mol": 17.4}, {"hydrogen_bonds_given_to_the_outer_waters": 2, "hydrogen_bonds_taken_from_them": 3, "ωB97M-V_charge_on_them_e": 0.05, "ωB97M-V_chemical_potential_less_that_with_no_outer_waters_kJ_per_mol": 14.0}, {"hydrogen_bonds_given_to_the_outer_waters": 2, "hydrogen_bonds_taken_from_them": 3, "ωB97M-V_charge_on_them_e": 0.04, "ωB97M-V_chemical_potential_less_that_with_no_outer_waters_kJ_per_mol": 11.1}]}, {"species": "[Ta(O₂)(OH)₃(H₂O)₂]", "spin": "singlet", "coordination_number": 7, "shape": "distorted pentagonal bipyramidal", "opposite_each_other": ["H₂O and O of O₂", "H₂O and O of O₂", "H₂O and OH", "OH and OH"], "bonds_to_the_centre": [{"donor": "O of O₂", "B3LYP-D4_lengths_Å": [1.975, 1.988], "ωB97M-V_bond_orders": [0.76, 0.73]}, {"donor": "OH", "B3LYP-D4_lengths_Å": [1.953, 1.954, 1.986], "ωB97M-V_bond_orders": [0.84, 0.84, 0.79]}, {"donor": "H₂O", "B3LYP-D4_lengths_Å": [2.301, 2.304], "ωB97M-V_bond_orders": [0.28, 0.29]}], "ωB97M-V_charges_e": {"Ta": 1.94, "O₂": -0.98, "OH, on average": -0.44, "H₂O, on average": 0.19}, "most_positive_proton": {"on": "O", "ωB97M-V_charge_e": 0.441, "B3LYP-D4_bond_length_Å": 0.972}, "ωB97M-V_levels_eV": {"highest filled": -9.438, "lowest empty": 0.624}, "ωB97M-V_dipole_D": 20.0, "ωB97M-V_SMD_solvation_energy_kJ_per_mol": -262.6, "CCSD_T1_diagnostic": 0.0192, "B3LYP-D4_zero_point_energy_kJ_per_mol": 247.2, "symmetry_number": 1, "searched": {"relaxations by the learned potential": 396, "constitutions ranked by DFT": 62, "forms that DFT began to relax": 7}, "other_forms": [{"form": "[Ta(O₂)(OH)₃(H₂O)]", "spin": "singlet", "shape": "octahedral", "donors": {"O of O₂": 2, "OH": 3, "H₂O": 1}, "free_energy_above_it_with_no_outer_waters_kJ_per_mol": {"ωB97M-V": 9.9, "PBE0-D3(BJ)": 6.0, "r²SCAN-D4": 12.1, "LC-ωPBE-D3(BJ)": 7.7}}], "B3LYP-D4_harmonic_wavenumbers_cm⁻¹": "115 122 134 161 167 177 187 197 214 227 232 252 265 272 302 321 364 371 498 520 525 533 542 603 612 641 684 690 768 916 1577 1590 3735 3742 3790 3808 3821 3825 3827", "B3LYP-D4_atoms_Å": "Ta 0.000 0.000 0.000; O 0.023 -0.316 -1.963; O 0.234 -1.558 -1.191; O 0.240 -1.439 1.347; O 1.824 0.686 0.132; O -1.939 0.108 0.203; O -0.162 1.266 1.918; O -0.384 2.097 -0.866; H 0.195 -1.110 2.258; H 2.081 1.619 0.149; H -2.477 0.912 0.175; H 0.534 1.922 2.090; H -1.010 1.701 2.107; H -0.605 2.784 -0.215; H 0.350 2.458 -1.391", "its_clusters_with_outer_waters": [{"hydrogen_bonds_given_to_the_outer_waters": 5, "hydrogen_bonds_taken_from_them": 5, "ωB97M-V_charge_on_them_e": 0.1, "B3LYP-D4_bonds_to_the_centre_Å": {"O of O₂": [1.985, 1.994], "OH": [1.954, 1.969, 1.975], "H₂O": [2.286, 2.321]}, "ωB97M-V_chemical_potential_less_that_with_no_outer_waters_kJ_per_mol": 3.2}], "the_first_cluster's_B3LYP-D4_atoms_Å": "Ta 0.000 0.000 0.000; O 0.296 -0.160 -1.966; O 0.475 -1.449 -1.271; O 0.255 -1.450 1.285; O 1.761 0.836 0.317; O -1.962 -0.161 0.052; O -0.419 1.305 1.873; O -0.550 2.058 -0.827; H -0.144 -1.433 2.185; H 2.217 0.744 1.192; H -2.609 0.565 -0.129; H 0.126 2.106 1.799; H -1.363 1.639 1.966; H -1.259 2.519 -0.351; H 0.229 2.684 -0.859; O -5.725 -1.447 1.811; H -6.343 -1.066 2.454; H -4.826 -1.161 2.114; O -3.155 2.264 -2.984; H -2.428 2.904 -3.017; H -2.733 1.389 -3.196; O -3.189 -0.632 2.477; H -2.732 -0.621 1.600; H -3.259 0.322 2.677; O -3.880 1.725 -0.401; H -3.641 2.008 -1.319; H -4.623 1.084 -0.503; O -2.916 2.170 2.106; H -3.050 3.060 2.465; H -3.323 2.164 1.205; O -2.072 -0.204 -3.463; H -2.654 -0.785 -2.921; H -1.221 -0.200 -2.968; O 3.001 0.504 2.741; H 2.277 0.546 3.407; H 3.594 1.236 2.967; O -3.508 -1.758 -1.623; H -2.890 -1.359 -0.970; H -4.361 -1.322 -1.411; O 0.698 0.551 4.322; H 0.597 1.223 5.014; H 0.217 0.902 3.539; O -5.721 -0.309 -0.651; H -6.611 -0.219 -1.023; H -5.836 -0.718 0.247; O 1.810 3.288 -0.790; H 1.921 3.987 -0.127; H 2.005 2.438 -0.316; O -0.967 -1.670 3.803; H -1.803 -1.274 3.466; H -0.478 -0.930 4.217"}], "run_times": ["a search by a learned potential (OrbMol-v2, with a cheap continuum), with single points by B3LYP-D4 in C-PCM water in PySCF, 4 runs (3 to 18 atoms): 18 to 239 s each on 8 vCPUs (AMD EPYC, Intel Xeon).", "relaxation of the likeliest forms by B3LYP-D4 in C-PCM water, in PySCF, 3 runs (14 to 15 atoms): 92 to 566 s each on 8 vCPUs (AMD EPYC).", "a search by a learned potential (OrbMol-v2, with a cheap continuum), with single points and forces by B3LYP-D4 in C-PCM water in PySCF, 3 runs (18 to 20 atoms): 181 to 485 s each on 8 vCPUs (AMD EPYC).", "relaxation of the likeliest forms by B3LYP-D4 in C-PCM water, in PySCF, 3 runs (3 to 11 atoms): 17 to 43 s each on 4 vCPUs (AMD EPYC, Intel Xeon).", "vibrations by B3LYP-D4 in C-PCM water, in PySCF, 4 runs (3 to 12 atoms): 5 to 610 s each on 4 vCPUs (AMD EPYC, Intel Xeon).", "def2-TZVPD single points in PySCF, in four functionals in SMD water, and in ωB97M-V also in C-PCM and a vacuum, 11 runs (3 to 15 atoms): 11 to 337 s each on 4 vCPUs (AMD EPYC, Intel Xeon).", "vibrations by B3LYP-D4 in C-PCM water, in PySCF, 3 runs (14 to 15 atoms): 143 to 259 s each on 16 vCPUs (AMD EPYC).", "a search for forms with more bound waters by a learned potential (OrbMol-v2, with a cheap continuum), with single points by B3LYP-D4 in C-PCM water in PySCF (17 atoms): 41 s on 8 vCPUs (AMD EPYC).", "a search of outer waters by a learned potential (OrbMol-v2, with a cheap continuum), 8 runs (40 to 51 atoms): 566 to 1,056 s each on 32 vCPUs (AMD EPYC, Intel Xeon).", "relaxation with outer waters by B3LYP-D4 in C-PCM water, in PySCF, 13 runs (40 to 51 atoms): 251 to 1,072 s each on 16 vCPUs (AMD EPYC, Intel Xeon).", "a search of outer waters by a learned potential (OrbMol-v2, with a cheap continuum), with a closed-shell stand-in for the centre, 5 runs (50 to 51 atoms): 758 to 1,269 s each on 32 vCPUs (AMD EPYC, Intel Xeon).", "def2-TZVPD single points in PySCF, in three functionals in SMD water, 5 runs (50 to 51 atoms): 920 to 1,145 s each on 16 vCPUs (AMD EPYC).", "vibrations with outer waters by B3LYP-D4 in C-PCM water, in PySCF, 9 runs (40 to 51 atoms): 796 to 2,136 s each on 32 vCPUs (AMD EPYC, Intel Xeon).", "def2-TZVPD single points in PySCF, in three functionals in SMD water, 3 runs (40 atoms): 822 to 1,223 s each on 8 vCPUs (AMD EPYC)."]}